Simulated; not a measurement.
{"formula": "Ca2Mg5As3N2", "space_group": "I4/mmm", "property": "orbital make-up of the electronic states", "method": {"name": "r²SCAN, with Löwdin's projections of the states", "program": "our DFT code", "known_error": "In our tests on 61 crystals, our DFT code and VASP agreed within 0.05 eV on a centre and 1 point on a share nine times in ten, but another choice of orbitals often changes a share by 10 to 60% of itself, and typically moves a centre by 0.1 eV, or by 0.3 for an early metal's d and 0.7 for a metal's p."}, "notes": ["Our DFT code projects the states on free atoms' orbitals, made orthogonal by Löwdin's method, and our own script averages over energy, so counts and shares are approximate.", "A shell's centre is the mean energy of the middle 80% of its filled states, over all its element's atoms, and its marks are the means around their 10% and 90% points. Its count includes its share of the bonds, so a formally empty shell has one too.", "What a shell has below the lowest energy that is counted, as in the 2s bands of N, O and F, is left out, so its count can be short.", "Energies are from the Fermi level, and states are counted down to −12 eV, or −17 for As 4s. A shell may have gaps between its marks, so its centre is a mean and needn't be a level. Weight in a distant band can pull a mark far out, and the centre too.", "Densities of states are of both spins, and are converged to about 5%, except beside narrow peaks and in dips. Those at the Fermi level are averaged over about 0.1 eV, so beside a steep edge they take in its tail.", "The rest of the states lies in shells that aren't named, such as most elements' outer s, or in no orbital, as between the atoms. Most metals' empty p shells aren't projected on, so their neighbours' counts and shares take in part of that weight.", "The empty d shell of Ca is projected on for the shares, and not for the counts.", "The d shell of Ca is wide enough to take in part of the neighbours' states, so its weight at the Fermi level can be too high."], "values": {"filled_shells": {"As 4s": {"electrons_per_atom": 1.8, "centre_eV": -9.72, "lower_mark_eV": -10.1, "upper_mark_eV": -7.8}, "As 4p": {"electrons_per_atom": 4.9, "centre_eV": -1.44, "lower_mark_eV": -3.7, "upper_mark_eV": -0.2}, "N 2p": {"electrons_per_atom": 5.0, "centre_eV": -2.26, "lower_mark_eV": -3.9, "upper_mark_eV": -0.5}}, "states_at_the_fermi_level_per_eV_per_atom": 0.33, "mean_states_per_eV_per_atom_in_ranges_from_the_fermi_level": {"−1.5 to 0 eV": 0.71, "−0.3 to 0 eV": 0.77, "0 to 0.3 eV": 0.22, "0 to 1.5 eV": 0.056}, "shares_at_the_fermi_level_percent": {"As 4p": 66, "N 2p": 24, "Ca 3d": 6, "the rest": 4}, "states_at_the_fermi_level_per_eV_per_atom_of_its_element": {"Ca 3d": 0.12, "As 4s": 0.002, "As 4p": 0.87, "N 2p": 0.47}}, "structure": {"cell": {"a": 4.221, "c": 23.569}, "sites": [["Ca", "4e", 0, 0, 0.1943], ["Mg", "2a", 0, 0, 0], ["Mg", "8g", 0, 0.5, 0.0912], ["As", "2b", 0, 0, 0.5], ["As", "4e", 0, 0, 0.3243], ["N", "4e", 0, 0, 0.0883]], "relaxed_in": "r²SCAN", "starting_structure": "a calculated one from the Alexandria database"}, "ground_state": {"method": "r²SCAN", "program": "our DFT code", "energy_above_hull_meV_per_atom": 55, "magnetic_order": "none"}, "notes_on_the_results": {"notes": ["Within 1.5 eV of the Fermi level the density of states, per eV and atom and averaged over about 0.1 eV, is highest (1.09) at −0.30 eV. It stays above half of that from −1.58 to −0.08 eV, which reaches beyond those 1.5 eV. Within 1.5 eV of the Fermi level it is lowest (0.000) at +1.20 eV."]}, "run_times": {"this_property": ["Our DFT code, r²SCAN single point with density of states, 2 runs (12 atoms, 9×9×9 k-mesh, 16×16×16 k-mesh for the density of states): 24 to 25 s each on 16 vCPUs (AMD EPYC).", "Of these, the runs added for the analysis of the shells (methods run: r²SCAN) used 6.7 vCPU-minutes.", "Of these, the runs added for the analysis of the Fermi level (methods run: r²SCAN) used 6.4 vCPU-minutes.", "A calculation may also rest on runs that weren't added for it."]}}